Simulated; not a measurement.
{"formula": "Ti12PtAl3", "space_group": "P4/mmm", "property": "orbital make-up of the electronic states", "method": {"name": "r²SCAN, with Löwdin's projections of the states", "program": "our DFT code", "known_error": "In our tests on 61 crystals, our DFT code and VASP agreed within 0.05 eV on a centre and 1 point on a share nine times in ten, but another choice of orbitals often changes a share by 10 to 60% of itself, and typically moves a centre by 0.1 eV, or by 0.3 for an early metal's d and 0.7 for a metal's p."}, "notes": ["Our DFT code projects the states on free atoms' orbitals, made orthogonal by Löwdin's method, and our own script averages over energy, so counts and shares are approximate.", "A shell's centre is the mean energy of the middle 80% of its filled states, over all its element's atoms, and its marks are the means around their 10% and 90% points. Its count includes its share of the bonds, so a formally empty shell has one too.", "Energies are from the Fermi level, and states are counted down to −12 eV, or −17 for Ti 3d and Al 3p. A shell may have gaps between its marks, so its centre is a mean and needn't be a level. Weight in a distant band can pull a mark far out, and the centre too.", "Densities of states are of both spins, and are converged to about 5%, except beside narrow peaks and in dips. Those at the Fermi level are averaged over about 0.1 eV, so beside a steep edge they take in its tail.", "The rest of the states lies in shells that aren't named, such as most elements' outer s, or in no orbital, as between the atoms. Most metals' empty p shells aren't projected on, so their neighbours' counts and shares take in part of that weight.", "These states are calculated without spin–orbit coupling, which would split Pt 5d."], "caution": "The crystal's structure or ground state is in some doubt; see the notes after the results.", "structure": {"cell": {"a": 4.001, "c": 16.419}, "sites": [["Ti", "1a", 0, 0, 0], ["Ti", "1b", 0, 0, 0.5], ["Ti", "2g", 0, 0, 0.2484], ["Ti", "4i", 0, 0.5, 0.1253], ["Ti", "4i", 0, 0.5, 0.3758], ["Pt", "1c", 0.5, 0.5, 0], ["Al", "1d", 0.5, 0.5, 0.5], ["Al", "2h", 0.5, 0.5, 0.2489]], "relaxed_in": "r²SCAN", "starting_structure": "a calculated one from the Alexandria database"}, "values": {"filled_shells": {"Ti 3d": {"electrons_per_atom": 2.9, "centre_eV": -1.27, "lower_mark_eV": -3.5, "upper_mark_eV": -0.2}, "Pt 5d": {"electrons_per_atom": 8.9, "centre_eV": -3.86, "lower_mark_eV": -4.4, "upper_mark_eV": -2.2}, "Al 3p": {"electrons_per_atom": 2.7, "centre_eV": -2.43, "lower_mark_eV": -4.5, "upper_mark_eV": -1.0}}, "states_at_the_fermi_level_per_eV_per_atom": 1.04, "mean_states_per_eV_per_atom_in_ranges_from_the_fermi_level": {"−1.5 to 0 eV": 1.1, "−0.3 to 0 eV": 1.17, "0 to 0.3 eV": 0.89, "0 to 1.5 eV": 1.01}, "shares_at_the_fermi_level_percent": {"Ti 3d": 85, "Al 3p": 2, "Pt 5d": 2, "the rest": 11}, "states_at_the_fermi_level_per_eV_per_atom_of_its_element": {"Ti 3d": 1.18, "Pt 5d": 0.25, "Al 3p": 0.12}}, "ground_state": {"method": "r²SCAN", "program": "our DFT code", "energy_above_hull_meV_per_atom": 66, "magnetic_order": "antiferromagnetic", "kind_of_order_is_decided_in_this_method": false}, "notes_on_the_results": {"notes": ["Within 1.5 eV of the Fermi level the density of states, per eV and atom and averaged over about 0.1 eV, is highest (1.81) at +0.65 eV. It stays above half of that from +0.33 to +0.93 eV. Within 1.5 eV of the Fermi level it is lowest (0.53) at +1.40 eV.", "The remaining notes are on the crystal's structure and ground state.", "The magnetic order is undecided, since the lowest states are too close to rank with confidence. DFT often gives a metal weak moments that the real one lacks, so this one's may not be real."]}, "run_times": {"this_property": ["Our DFT code, r²SCAN single point with density of states (16 atoms, 243 k-points, 1,024-point k-mesh for the density of states, spin-polarised): 92 s on 16 vCPUs (AMD EPYC)."]}}